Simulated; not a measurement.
{"formula": "Ca2MgIr2", "space_group": "C2/c", "property": "plasma frequency and Fermi velocity", "method": {"name": "r²SCAN", "program": "The DFT code and BoltzTraP2 26.3.1", "known_error": "In our tests on 28 metals, its plasma frequencies missed the measured ones by 13% in the median and were mostly too high, most of all in the magnets Fe and FeSn, at 1.7 and 2.6 times the measured."}, "notes": ["BoltzTraP2 interpolated the bands from 2076 irreducible k-points. The sums over the Fermi surface are at 300 K, without spin–orbit coupling. The plasma frequency is Drude's, unscreened. All electrons are taken to have one mean free path λ, which isn't calculated. Correlations that make electrons heavier are left out.", "These are the figures of the magnetic order that is given, and can change much with that order."], "caution": "The crystal's structure or ground state is in some doubt; see the notes after the results.", "structure": {"cell": {"a": 9.796, "b": 5.671, "c": 8.049, "beta": 103.67}, "sites": [["Ca", "8f", 0.1496, 0.1416, 0.1486], ["Mg", "4e", 0, 0.6103, 0.25], ["Ir", "8f", 0.1391, 0.354, 0.5089]], "relaxed_in": "r²SCAN", "starting_structure": "a calculated one from the Alexandria database"}, "values": {"plasma_frequency_eV": 2.97, "rms_fermi_velocity_1e5_m_per_s": 3.96, "resistivity_times_mean_free_path_1e-16_ohm_m2": 24.5, "lowest_plasma_frequency_eV": 1.9, "highest_plasma_frequency_eV": 3.82, "resistivity_times_mean_free_path_along_best_axis_1e-16_ohm_m2": 16.3, "resistivity_times_mean_free_path_along_worst_axis_1e-16_ohm_m2": 50.0, "spin_polarisation_of_current_percent": 15}, "ground_state": {"method": "r²SCAN", "program": "dft", "energy_above_hull_meV_per_atom": 49, "magnetic_order": "ferromagnetic", "kind_of_order_is_decided_in_this_method": false}, "notes_on_the_results": {"notes": ["The plasma frequency is 3.82 eV along a, 2.86 along b and 1.90 normal to the ab plane, with a root mean square of 2.97.", "The resistivity times λ is 16.3 × 10⁻¹⁶ Ω m² along a, 24.4 along b and 50.0 normal to the ab plane, with a harmonic mean of 24.5.", "The mean plasma frequency is 2.25 eV for the majority spin and 1.93 eV for the minority spin, which add in squares. In these sums the two spins have 0.23 and 0.23 states per eV and atom, with root-mean-square velocities of 4.24 and 3.66 × 10⁵ m/s. With one relaxation time, the current's spin polarisation is 15%, in favour of the majority spin.", "The remaining notes are on the crystal's structure and ground state.", "Another structure of this formula, one from Alexandria in space group Immm, lies 34 meV per atom below the crystal.", "The magnetic order is undecided, since the lowest states are too close to rank with confidence. DFT often gives a metal weak moments that the real one lacks, so this one's may not be real."]}, "run_times": {"this_property": ["r²SCAN single point with band energies, 9 runs (10 atoms, 405 k-points, spin-polarised): from 23 s (bands at 93 k-points) to 53 s (bands at 692 k-points) on 16 vCPUs (AMD EPYC), summing to 5.1 min.", "BoltzTraP2, band interpolation and Boltzmann transport, 4 runs (10 atoms): from 7 s (16 bands, 93 irreducible k-points) to 30 s (16 bands, 2,076 irreducible k-points) on 4 vCPUs (AMD EPYC), summing to 54 s.", "Together these used 85 vCPU-minutes."]}}